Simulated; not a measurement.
{"formula": "SmZnTl", "space_group": "P6_3/mmc", "property": "relaxed structure and formation energy", "method": {"name": "r²SCAN", "program": "our DFT code", "known_error": "On compounds of trivalent lanthanides with 4f in the core in our tests, it missed measured volumes by 1.5% and five formation enthalpies by 0.1 eV per atom on average. Its competing phases and elements may have used one too. Put on one zero, their energies agreed within 0.13 meV per atom in nine of ten, but about one magnetic run in fifty ended in another state."}, "notes": ["A learned potential took the relaxation's first steps, and DFT finished it. No distortion of lower symmetry was looked for, except any that an order of spins or orbitals brings, so the crystal may be unstable against one.", "The values with spin–orbit coupling rest on a further run, with no atom moved. All the others leave it out. In our tests on six compounds, our DFT code and VASP differed by 0.01 eV per atom on average in the coupling's effect on the formation energy. The coupling's change in the states at the Fermi level is from a coarse mesh of k-points, which in our tests left it up to 0.06 per eV per atom off.", "The hull is built from a list of measured and predicted phases of these elements, in the same method. Most of those were relaxed by a learned potential and then loosely by DFT, which in a few left the potential's cell as it was.", "The states at the Fermi level are averaged over about 0.1 eV.", "A real form can lie above another if it is made at high pressure or temperature. DFT can also misrank two forms, as r²SCAN puts rutile above anatase, and hcp Co above bcc.", "Sm is calculated as trivalent, with its 4f electrons held in the core, so their moment and levels are left out. Its PAW file is pslibrary's, regenerated with an added f projector that was set by agreement with VASP.", "Its values with spin–orbit coupling are our DFT code's without it, plus the changes that VASP finds in r²SCAN, since our DFT code can't add it with our PAW files that hold 4f electrons in the core."], "values": {"formation_energy_eV_per_atom": -0.431, "energy_above_hull_meV_per_atom": 48, "band_gap_eV": 0.0, "states_at_fermi_level_per_eV_per_atom": 0.42, "unenhanced_sommerfeld_coefficient_mJ_per_K2_per_mol_of_atoms": 0.99, "density_g_per_cm3": 9.74, "volume_Å3_per_atom": 23.87, "magnetic_order_without_4f_moments": "none", "formation_energy_with_spin_orbit_eV_per_atom": -0.459, "band_gap_with_spin_orbit_eV": 0.0, "states_at_fermi_level_with_spin_orbit_per_eV_per_atom": 0.42, "dimensions_of_bonding": 3, "is_polar": false, "nearest_neighbours_Å": {"Zn–Tl": 2.69, "Sm–Zn": 3.3}, "neighbours": {"Sm": "6 Zn at 3.30 Å, 6 Tl at 3.30 Å and 2 Sm at 3.80 Å", "Zn": "3 Tl at 2.69 Å and 6 Sm at 3.30 Å", "Tl": "3 Zn at 2.69 Å and 6 Sm at 3.30 Å"}, "lowest_mixture_of_other_formulas": [{"formula": "Sm3Tl5", "space_group": "Cmcm", "share_of_atoms": 0.533, "formation_energy_eV_per_atom": -0.473, "structure_is_from": "the Materials Project"}, {"formula": "SmZn2", "space_group": "Imma", "share_of_atoms": 0.3, "formation_energy_eV_per_atom": -0.425, "structure_is_from": "the Materials Project"}, {"formula": "SmZn4", "space_group": "Cmcm", "share_of_atoms": 0.167, "formation_energy_eV_per_atom": -0.374, "structure_is_by_analogy": true}], "energy_above_that_mixture_meV_per_atom": 11}, "structure": {"cell": {"a": 4.667, "c": 7.591}, "sites": [["Sm", "2a", 0, 0, 0], ["Zn", "2c", "1/3", "2/3", 0.25], ["Tl", "2d", "1/3", "2/3", 0.75]], "relaxed_in": "r²SCAN", "before_relaxation": {"source": "a calculated one from the Materials Project", "space_group": "P6_3/mmc", "cell": {"a": 4.678, "c": 7.573}, "sites": [["Sm", "2a", 0, 0, 0], ["Zn", "2c", "1/3", "2/3", 0.25], ["Tl", "2d", "1/3", "2/3", 0.75]]}}, "notes_on_the_results": {"notes": ["The formation energy is relative to rhombohedral Sm (with weak antiferromagnetic 5d moments in r²SCAN; another order or stacking of that metal may lie slightly lower), hcp Zn and hcp Tl.", "The crystal lies 48 meV per atom above another structure of this formula, one from OQMD in space group P6_3mc. That structure has a formation energy of −0.479 eV per atom and 23.8 Å³ per atom, and is listed with 6 atoms in its primitive cell. On its own mesh of k-points, that structure's gap is zero in r²SCAN.", "The relaxed crystal is itself among the listed phases, one from the Materials Project, and the Materials Project or the COD lists a sample in its space group.", "Formation energies here have false steps from one lanthanide to the next. The energy above the hull mostly cancels these steps. These calculations overstate the lanthanides' contraction. In our r²SCAN tests against measured cells, insulators' volumes were typically 2% too large with Pr or Nd and 1 to 2% too small with Dy to Tm, against 0.5% too large with Y, La or Lu.", "No lower state came from starting with parallel or opposed spins.", "In r²SCAN the crystal came out without moments, but a metal with much Sm can have a lower state with weak 5d moments, as the element has. Its formation energy, and any height above the hull, would then be slightly too high."]}, "run_times": {"relaxation_and_ground_state": ["Our DFT code, r²SCAN single point, 9 runs: from 9 s (6 atoms, 75 k-points, spin-polarised) to 20 s (12 atoms, 192 k-points, spin-polarised, light settings) on 4 vCPUs (AMD EPYC), summing to 1.8 min.", "Our DFT code, r²SCAN single point, 2 runs (12 atoms, 160 k-points, spin-polarised, light settings): 8 to 9 s each on 16 vCPUs (AMD EPYC).", "Our DFT code, r²SCAN relaxation (6 atoms, 320 k-points, 5 steps): 12 s on 4 vCPUs (AMD EPYC).", "Our DFT code, r²SCAN relaxation (6 atoms, 847 k-points, 5 steps): 9 s on 16 vCPUs (AMD EPYC).", "Our DFT code, r²SCAN single point with band energies (6 atoms, 486 k-points, bands at 138 k-points): 16 s on 4 vCPUs (AMD EPYC)."]}}